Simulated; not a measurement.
{"formula": "AgInTe2", "space_group": "I-42d", "property": "an insulator's quasiparticle gap, as photoemission measures it", "method": {"name": "G₀W₀, starting from the crystal as relaxed in r²SCAN+rVV10", "program": "dft", "settings": {"start": "PBE"}, "as_run": ["G₀W₀ from PBE, by the DFT code, on the structure that r²SCAN+rVV10 relaxed in the DFT code, with the screening's full dependence on frequency and without spin–orbit coupling or phonons."], "by_quantity": ["band gap, least direct gap: G₀W₀ from PBE"], "in_general": "One step of many-body perturbation theory corrects a starting functional's band edges for screened exchange and correlation. Excitons, phonons and spin–orbit coupling, which usually lower absorption edges, are left out. Started from r²SCAN it averaged 0.1 eV above 24 simple solids' measured gaps, and started from HSE06 0.3, scattering by 0.2. Those tests extrapolated the basis, where this calculation takes the DFT code's correction for it, and their errors needn't hold where compact d or f levels form a band edge. The DFT code calculates the quasiparticle levels. Our own scripts extrapolate them in k-points, apply the DFT code's correction for the incomplete basis, interpolate the corrections onto the crystal's denser bands, and for heavy atoms may estimate spin–orbit coupling from its effect in r²SCAN.", "caveats": ["One step of GW depends on its start. From PBE it usually leaves gaps too narrow, most with shallow filled d levels, or where it more than doubles PBE's gap."]}, "notes": ["G₀W₀ from PBE, by the DFT code, on the structure that r²SCAN+rVV10 relaxed in the DFT code, with the screening's full dependence on frequency and without spin–orbit coupling or phonons."], "caution": "Some of these results are doubtful; see the notes after them.", "values": {"band_gap_by_G₀W₀_from_PBE_in_eV": 0.81, "least_direct_gap_by_G₀W₀_from_PBE_in_eV": 0.81, "excess_of_the_least_direct_gap_over_the_band_gap_by_G₀W₀_from_PBE_in_eV": 0}, "structure": {"cell": {"a": 6.481, "c": 12.74}, "sites": [["Ag", "4a", 0, 0, 0], ["In", "4b", 0, 0, 0.5], ["Te", "8d", 0.2459, 0.25, 0.125]], "relaxed_in": "r²SCAN+rVV10", "starting_structure": "a measured one from the Crystallography Open Database"}, "notes_on_the_results": {"notes": ["Band gap by G₀W₀: 0.81 eV, direct, at Γ.", "In PBE, G₀W₀'s two edge states lie 0.18 eV apart. With bare exact exchange in place of PBE's exchange and correlation they would lie 5.5 eV apart, so screening takes back 4.7 eV. The quasiparticles' weights Z are 0.71 at the top and 0.73 at the bottom.", "Convergence: 75 k-points, with the screening and the empty bands cut off at 100 eV, give an unconverged 0.63 eV between the final edge states. Extrapolating the mesh, from 32 and 75 points, changes that by +0.03 eV. The DFT code's own correction for the incomplete basis, taken from two further runs on that finer mesh, one without it and one with it and with the program's own choice of bands and screening cutoff, changes those states' separation by +0.15 eV. The numerical error is about ±0.25 eV, mostly from the basis. That error's share from the basis isn't measured for this crystal, but is taken as 40% of the correction, and at least 0.25 eV.", "So narrow a gap in PBE screens too strongly, and one step of GW from it is unreliable. The compact d levels of Ag converge very slowly with the basis in GW, so where they form a band edge, the gap rests on the DFT code's correction for that basis, and may be off by a few tenths of an eV. Spin–orbit coupling narrows r²SCAN's gap by 0.18 eV."], "on_the_method": {"caveats": ["So narrow a gap in PBE screens too strongly, and one step of GW from it is unreliable. The compact d levels of Ag converge very slowly with the basis in GW, so where they form a band edge, the gap rests on the DFT code's correction for that basis, and may be off by a few tenths of an eV.", "The numerical error is about ±0.25 eV, mostly from the basis. That error's share from the basis isn't measured for this crystal, but is taken as 40% of the correction, and at least 0.25 eV."], "uncertainty_of_the_calculation": {"band gap": "0.25 eV"}}}, "run_times": {"this_calculation": ["G₀W₀@PBE quasiparticle energies with their ground state, 2 runs (8 atoms, 672 bands, 100 eV screening cutoff): 4.0 min (32 k-points) and 11 min (75 k-points) on 16 vCPUs (AMD EPYC).", "G₀W₀@PBE quasiparticle energies without the basis correction, with their ground state (8 atoms, 75 k-points, 672 bands, 100 eV screening cutoff): 35 s on 16 vCPUs (Intel Xeon).", "G₀W₀@PBE quasiparticle energies with the basis correction, with their ground state (8 atoms, 75 k-points, 403 bands, 100 eV screening cutoff): 36 s on 16 vCPUs (Intel Xeon).", "r²SCAN+rVV10 single point with band energies (8 atoms, 5×5×5 k-mesh, bands at 15 k-points): 23 s on 4 vCPUs (AMD EPYC).", "r²SCAN single point, 2 runs (8 atoms): 4 s (32 k-points) and 7 s (147 k-points) on 4 vCPUs (AMD EPYC).", "r²SCAN single point with band energies, 3 runs (8 atoms, 5×5×5 k-mesh): from 10 s (bands at 1 k-point) to 52 s (bands at 61 k-points) on 4 vCPUs, summing to 81 s.", "r²SCAN+SOC single point with band energies (8 atoms, 75 k-points, with a search for the band edges over many further k-points): 49 s on 16 vCPUs (AMD EPYC).", "Together these used 4.6 vCPU-hours."]}}